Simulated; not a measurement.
{"formula": "ZnInPS", "space_group": "R3m", "property": "point defect", "of": {"defect": "Mg on In's site"}, "method": {"name": "r²SCAN supercell at one k-point, searched from several starting structures in PBEsol, corrected for its size, and set against HSE06's band edges", "program": "VASP 6.6.1, with our DFT code for the band edges and the permittivity, and pydefect 0.10.1 for the correction", "known_error": "Twenty-four acceptors' levels were 0.26 eV from measured ones on average, and mostly too deep; formation energies were 0.5 eV off for Schottky and Frenkel pairs, nearly all in halides, and a like calculation of neutral oxygen vacancies was 0.8 eV off."}, "notes": ["Charges from +1 to −1 were calculated, in a supercell of 48 atoms whose images lie 10.6 Å apart. There, at one mean-value k-point, away from Γ, VASP relaxed ten defect structures with PBEsol, and then, with r²SCAN, the best at each charge that the defect held. A relaxation stops, often at its first step in the second functional, once it is predicted to gain under 4 meV more in the first or 8 meV in the second, and that gain is counted. One that runs out of steps may have up to 50 meV left. The size correction (after Kumagai and Oba) uses a static permittivity of 10.3 to 11.5 by axis.", "Only the nearest neighbours are listed, so longer bonds may be left out.", "The remaining notes are on the crystal's structure and ground state.", "The gap in r²SCAN is typically 20 to 30% too narrow, by our tests."], "caution": "Some of these results are doubtful; see the notes after them.", "structure": {"cell": {"a": 4.033, "c": 19.538}, "sites": [["Zn", "3a", 0, 0, 0], ["In", "3a", 0, 0, 0.4977], ["P", "3a", 0, 0, 0.1196], ["S", "3a", 0, 0, 0.6279]], "relaxed_in": "r²SCAN", "starting_structure": "a calculated one from the Alexandria database"}, "values": {"host_band_gap_eV": 1.69, "stable_charges": [0, -1], "transition_levels": [{"charges": "0/-1", "above_valence_band_eV": 0.05, "below_conduction_band_eV": 1.64, "kind": "shallow acceptor"}], "formation_energy_with_fermi_level_at_valence_band_top_eV": {"0": 1.64, "-1": 1.69}, "formation_energy_with_fermi_level_in_mid_gap_eV": 0.85, "growth_for_these_energies": {"favours_the_defect": "most", "chemical_potentials_from_elements_at_0_K_eV": {"Mg": -1.58, "In": -0.36}, "in_equilibrium_with": ["the phases into which the crystal would decompose, in its place", "solid InP from the Materials Project", "solid ZnS from the Materials Project", "solid MgS from the Materials Project", "solid ZnP₂ from the Materials Project", "solid Zn₃P₂ from the Materials Project"]}}, "ground_state": {"method": "r²SCAN", "program": "our DFT code", "energy_above_hull_meV_per_atom": 67, "magnetic_order": "none"}, "notes_on_the_results": {"notes": ["Aligned by the mean electrostatic potential, HSE06's valence-band top lies 0.27 eV below r²SCAN's, and its conduction-band bottom 0.19 eV above r²SCAN's, whose gap is 1.23 eV with the supercell's settings. Unless it is said below, a deep level stays put while those edges move, so its depth changes by that edge's shift.", "The level (0/−1) is shallow: no deeper state of its hole was found by a search that began in PBEsol, and a hydrogen-like model with a calculated band mass of 0.48 free-electron masses binds it by roughly 0.054 eV.", "At a charge of −1, it has 1 S at 2.43 Å and 3 P at 2.47 Å, where In had 3 P at 2.49 Å and 1 S at 2.54 Å.", "These energies put the crystal 67 meV per atom above its competing phases of other formulas, so it is taken as level with them, which narrows the chemical potentials' range or fixes them.", "With the Fermi level at the valence-band top, the formation energy is 3.06 eV at a charge of +1. By these runs that charge is never stable, and in a larger cell the defect may not keep it.", "No growth is in equilibrium with so unstable a crystal. Its own atoms' chemical potentials are on average 0.07 eV higher than those that are used, and one element's may be many times that, which would shift the formation energies, but not the levels."]}, "run_times": {"this_property": ["Our DFT code, r²SCAN single point (4 atoms, 108 k-points): 3 s on 4 vCPUs (AMD EPYC).", "Our DFT code, HSE06 single point (4 atoms, 196 k-points): 11 s on 16 vCPUs (AMD EPYC).", "Our DFT code, r²SCAN single point with band energies (4 atoms, 196 k-points, bands at 4 k-points): 3 s on 4 vCPUs (AMD EPYC).", "Our DFT code, r²SCAN DFPT Γ-point phonons, permittivity and Born charges with their ground state (4 atoms, 256 k-points, 864-point k-mesh for the density and further k-points of its own for the field's response): 21 s on 16 vCPUs (AMD EPYC).", "pydefect, finite-size charge corrections, 9 runs: 2 to 3 s each on 4 vCPUs (AMD EPYC), summing to 25 s.", "Its runs, timed or not, include those on the perfect crystal, and any on an element, but not those behind its hull of competing phases."]}}